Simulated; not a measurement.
{"title": "HCl adding across the Si–N back bond of (*N)(*O)₂SiF, on amorphous Si₂N₂O with 1.7 NH₂, 3.4 OH and 3.4 NH per nm², at site 2", "sort": "addition across a back bond", "process": "chemical etching, by neutral molecules or atoms in a vacuum, with no ions, light or solvent", "equation": "(*N)(*O)₂SiF + HCl(g) → (*O)₂SiClF···*NH", "notation": "A star marks an atom that is bound to the rest of the solid, a dot a dangling bond, and (g) one molecule or atom in the gas.", "surface": "amorphous Si₂N₂O with 1.7 NH₂, 3.4 OH and 3.4 NH per nm². On the reacting Si atom, F took the place of NH₂. The values are those of this slab's site 2 alone, and a glass's other sites can differ widely, even with the same formula.", "molecules": ["HCl, hydrogen chloride"], "series": [{"series": "A molecule breaks one of a surface atom's bonds (the proton's relay: none; the surface: amorphous Si₂N₂O with 1.7 NH₂, 3.4 OH and 3.4 NH per nm²; the site: 2; the bond: to *N (a back bond); the atom's end groups: F; the atom's bonds to the solid: 3)", "what_changes": "the etchant", "here": "HCl"}, {"series": "A molecule breaks one of a surface atom's bonds (the etchant: HCl; the proton's relay: none; the surface: amorphous Si₂N₂O with 1.7 NH₂, 3.4 OH and 3.4 NH per nm²; the site: 2; the atom's end groups: F; the atom's bonds to the solid: 3; the kind of bond: one to the solid)", "what_changes": "the bond", "here": "to *N (a back bond)"}, {"series": "A molecule breaks one of a surface atom's bonds (the etchant: HCl; the proton's relay: none; the surface: amorphous Si₂N₂O with 1.7 NH₂, 3.4 OH and 3.4 NH per nm²; the site: 2; the bond: to *N (a back bond); the atom's bonds to the solid: 3)", "what_changes": "the atom's end groups", "here": "F"}, {"series": "A molecule breaks one of a surface atom's bonds (the etchant: HCl; the proton's relay: none; the atom's end groups: F; the atom's bonds to the solid: 3; the kind of bond: one to the solid)", "what_changes": "the surface and its site, and where an atom has unlike bonds the one that breaks", "here": "amorphous Si₂N₂O with 1.7 NH₂, 3.4 OH and 3.4 NH per nm²; site 2; (*N)(*O)₂SiF; bond to *N (a back bond)"}, {"series": "A molecule breaks one of a surface atom's bonds (the etchant: HCl; the proton's relay: none; the surface: amorphous Si₂N₂O with 1.7 NH₂, 3.4 OH and 3.4 NH per nm²; the site: 2; the atom's end groups at first: F; the kind of bond: one to the solid; the earlier steps' gas: HF)", "what_changes": "the number of earlier steps on that atom, and where an atom has unlike bonds the one that breaks", "here": "0, (*N)(*O)₂SiF, bond to *N (a back bond)"}], "method": {"slab": "The slab was cut from a glass that learned NEP potentials quenched from the melt, and that r²SCAN+rVV10 relaxed to zero stress. Its lower part is held, and the cut bonds there are capped with H. The learned PET-MAD-S 1.6 annealed both the glass and the slab's top, and r²SCAN+rVV10 then chose among several forms. For this record DFT relaxed all but the 43 held atoms of the slab's 113 (Si₃₅N₃₇H₂₂O₁₈F), in a periodic cell of 10.92 by 10.79 Å at 90° (1.18 nm²) that is 27.5 Å high. The cell's sides and the held atoms' places were set beforehand, with our DFT code, another plane-wave PAW code.", "dft": "Plane-wave PAW DFT in VASP 6.6.1, with a cutoff of 500 eV, the Γ point alone, Gaussian smearing of 0.01 eV and a dipole correction. Each gas is one molecule in a box, at the same cutoff. The PAW datasets are VASP's Cl_h, F_GW_new, H_GW, N_GW_new, O_GW_new and Si, whose projectors are applied in real space on slabs. Structures were converged on r²SCAN+rVV10's own forces, to 0.03 eV/Å unless a doubt says otherwise, by our optimiser, in which a learned potential only chooses the next point. Each energy is then a single point from a fresh start, with its total moment held at a whole number. Where a closed shell on a slab had orbitals that polarise easily, or a narrow gap, a start with opposed moments was tried too, and a triplet if that won, if the gap was narrow or, in r²SCAN+rVV10, if one atom had filled and empty levels close together. A molecule with a small gap was tried at other total moments. Other methods began from r²SCAN+rVV10's moments, and on a slab kept an open shell's total. The lowest state is given, and that search can miss a lower one. The values in HSE06-D3(BJ), rev-vdW-DF2 and RPBE are such single points on r²SCAN+rVV10's structures, and not those methods' own minima or saddles. RPBE has no dispersion term, so can put a state that dispersion binds, as it does a large adsorbed molecule, far too high. Short launches in RPBE start each run, seed its spins, and print the charges of r²SCAN+rVV10's orbitals, which they then hold still. Their energies and forces, of which VASP can warn, aren't used. HSE06's exact exchange is on VASP's coarser grid (PRECFOCK = Fast), which by an estimate puts about 1% of such cases off by 0.02 to 0.05 eV, or over 10% of a small value.", "search": "Paths were searched with the potential PET-MAD (PET-MAD-S 1.6, learned from r²SCAN without spin), with D3(BJ) added. From 1 choice of reacting atoms it relaxed 211 poses with the bonds half made, tried to climb from 27 of them to saddles, and drove the bonds from 42 other starts, and found 4 paths, repeats included. 2 of the lowest paths were then tried in DFT. The record gives one that runs downhill from the gas if there is one, and otherwise the lowest, preferring those without side reactions. Each saddle has a negative curvature in DFT, and was followed down on both sides. A lower path, or another reaction altogether, may exist. Any barrier between the gas and the path's start wasn't searched for in DFT. Beside those counts, a second search from 34 new starts, with another learned potential, offered DFT one further path. The lowest product was also sought by a second search, from new starts. Adsorbed forms were then sought again, by 226 relaxations on PET-MAD, this time also keeping those in which a proton passes to a base. Some began on the nearby NH₂ groups, which was only tried for hydrogen halides. DFT relaxed 3 of the new forms, which gave the adsorbed complex.", "zero_point_terms": "They are harmonic, from the vibrations of 9 atoms at and around the reacting bonds, with all the others held. DFT's are from central differences of 0.03 Å, which soften the turning of an X–H, so that a free H₂'s or HF's reads up to about 200i cm⁻¹. "}, "known_errors": ["Where 17 saddles from the same search were set against experiments, mostly for small molecules on silicon and metals, r²SCAN+rVV10's energy from the gas was off by 0.38 eV on average (70% of their mean size), and too low in 16. Against seven measured activation energies of eliminations from silanes, halodisilanes and germanes in the gas, r²SCAN+rVV10 with zero-point terms was off by 0.18 eV on average (8%), and missed our mark on the changes between like reactions (0.28 eV off, or about 100% of their mean size). On those molecules ωB97M-V (7%) and CCSD(T) (5%) met our marks. The highest step of one atom's removal didn't predict the measured activation energies of eight whole etches of Si and SiO₂, and missed our mark. Three of those, all by halogens or their atoms, had a stage for which no path to a stable product was found, and the other five were off by 0.8 eV on average (about 80%). These checks, and any counts of repeated searches, are from calculations in our DFT code, another code. The quickest 26 of 28 steps that were searched afresh in both codes had the same sort of outcome, though in one a search found only a part of the path. Their r²SCAN+rVV10 barriers and other energies differed by a mean 0.018 eV (under 2%), and by at most 0.05 eV but for two reaction energies (0.13 and 0.28 eV), whose searches probably found different products. The other 2 weren't compared.", "In a random 44 steps with a whole barrier, a harder search from another seed moved that by a mean 0.04 eV (3%), and lowered no highest saddle by over 0.05 eV, but in two it found only a barrier 0.3 or 0.5 eV (5 or 48%) higher. Of eight with a partial or stray path, it lowered one by 1.05 eV (75% of those barriers' mean). Of 11 with no barrier, it gave a saddle in one. ", "Energies are electronic ones, extrapolated to no smearing, with no zero-point, thermal or entropy terms and no spin–orbit coupling. They hold for this slab and coverage, and the slab's size wasn't varied for this case.", "A lower adsorbed form may still lie nearby. "], "doubts": ["This is one patch of 1.2 nm² of one glass, whose sites differ from each other and from other patches'. Its top has tetrahedra that share an edge, which may be unusually reactive."], "reacting_bonds": {"mechanism_searched": "The reacting Si atom gains Cl, and its N gains H. The learned potential found no product in which those two stay apart, so they may keep a dative bond (···).", "site_and_mechanism": "directly", "bonds_to_form": ["Si84–Cl114", "N77–H115"], "bonds_to_break": ["Cl114–H115"], "bonds_free_to_break_or_stay": ["Si84–N77"]}, "outcome": "The path reached no stable product. The atoms had to be dragged into the product's bonding, and fell out of it when they were let go. Any saddle among the states only leads to an intermediate on the way. But a separate search did find a product that holds, to which no path is given.", "values": [{"quantity": "barrier", "definition": "The path reached no stable product, so the barrier is unknown.", "eV": null}, {"quantity": "adsorption energy", "definition": "The energy of the adsorbed complex less that of the reactants apart. It's negative where the gas binds, and includes a proton's move to a base. Only places near the reacting sites were searched.", "eV": {"r²SCAN+rVV10": -0.72, "HSE06-D3(BJ)": -0.72, "rev-vdW-DF2": -0.7, "RPBE": -0.32}, "agreement": "The slab's 3 methods with dispersion agree on the sign, and span 0.02 eV, or 3% of r²SCAN+rVV10's value. RPBE, without dispersion, has the same sign as r²SCAN+rVV10.", "zero_point_term_to_add_eV": {"r²SCAN+rVV10": 0.13}}, {"quantity": "reaction energy to the lowest product found", "definition": "The same equation's energy, to the lowest product of a separate search over sites and conformers, which a learned potential proposed and DFT relaxed. No path to that product was calculated. Its route or site: directly. In it N77 is bonded to H115, Si64, Si72 and Si84; Si84 is bonded to O74, O78, F113, N77 and Cl114; Cl114 is bonded to Si84; H115 is bonded to N77.", "eV": {"r²SCAN+rVV10": -0.32, "HSE06-D3(BJ)": -0.27, "rev-vdW-DF2": -0.28, "RPBE": 0.24}, "agreement": "The slab's 3 methods with dispersion agree on the sign, and span 0.05 eV, or 16% of r²SCAN+rVV10's value. RPBE, without dispersion, has the opposite sign to r²SCAN+rVV10."}], "notes": ["In the adsorbed complex a proton is already shared or has passed to a base, and no other bond has changed. That is the lowest state found before the highest saddle.", "No rate is given, since the barrier or the vibrations that were calculated don't support one."], "states": {"about": "All of these are r²SCAN+rVV10's, unless a key names another method. An atom's number is its place in the cell, and a bonded neighbour is any atom within about 1.3 times the sum of the covalent radii, which at a saddle can be a mere contact. Energies count from the surface before the step, with any arriving gas far away. An imaginary wavenumber is from DFT's curvature along a direction that the optimiser's model gave, so its size is roughly a lower limit. Stiff vibrations are the harmonic ones above 1300 cm⁻¹, of the atoms around the reacting bonds alone. A slab's gap and edges are those of the whole thin slab at its k-points, surface states and underside included, so they aren't the material's own. Where a molecule has no bound empty level, its LUMO is a state of its box. The dipole is the whole cell's, and is positive where its positive end is on top. Bader's charges are from VASP's smooth valence density, in basins that critic2 found, and in tests lay up to 0.23 e from those of our DFT code (about 6% of Si's, and 10% of H's). ", "in_order": [{"state": "the surface before the step", "is": "a minimum", "lengths_Å": {"Si84–N77": 1.7}, "bonded_neighbours_Å": {"N77": "Si84 1.70, Si64 1.74, Si72 1.78", "Si84": "F113 1.59, O74 1.62, O78 1.62, N77 1.70"}, "bader_charges_e": {"N77": -2.31, "Si84": 3.23}, "gap_eV": {"r²SCAN+rVV10": 4.48, "HSE06-D3(BJ)": 5.27}, "band_edges_from_the_vacuum_eV": {"r²SCAN+rVV10": {"highest_filled": -6.01, "lowest_empty": -1.52}, "HSE06-D3(BJ)": {"highest_filled": -6.69, "lowest_empty": -1.42}}, "dipole_e_Å": -0.38}, {"state": "the arriving gas", "is": "a molecule of HCl", "lengths_Å": {"Cl114–H115": 1.28}, "stiff_vibrations_per_cm": [2979], "bonded_neighbours_Å": {"Cl114": "H115 1.28", "H115": "Cl114 1.28"}, "bader_charges_e": {"Cl114": -0.3, "H115": 0.3}, "homo_lumo_gap_eV": {"r²SCAN+rVV10": 7.79, "HSE06-D3(BJ)": 8.3}}, {"state": "the adsorbed complex", "is": "a minimum off the path, the lowest that was found before the step's heavy atoms react, which may lie at another site", "energy_eV": -0.72, "lengths_Å": {"Cl114–H115": 1.92, "H115–N106": 1.09, "Cl114–H110": 2.09}, "stiff_vibrations_per_cm": [2228], "bonded_neighbours_Å": {"N106": "H107 1.02, H108 1.03, H115 1.09, Si76 1.82", "H110": "O109 0.98", "Cl114": "none", "H115": "N106 1.09"}, "bader_charges_e": {"N106": -1.55, "H110": 0.68, "Cl114": -0.75, "H115": 0.54, "sum over the atoms from the gas": -0.21}, "gap_eV": {"r²SCAN+rVV10": 4.45, "HSE06-D3(BJ)": 5.25}, "dipole_e_Å": -0.64, "other_bonds_since_the_reactants": "N106–H115 formed"}, {"state": "the path's start", "is": "a minimum", "energy_eV": -0.47, "lengths_Å": {"Si84–Cl114": 4.2, "N77–H115": 3.59, "Cl114–H115": 1.32, "Si84–N77": 1.71}, "stiff_vibrations_per_cm": [2423], "bonded_neighbours_Å": {"N77": "Si84 1.71, Si64 1.74, Si72 1.78", "Si84": "F113 1.59, O78 1.62, O74 1.62, N77 1.71", "Cl114": "H115 1.32", "H115": "Cl114 1.32"}, "bader_charges_e": {"N77": -2.31, "Si84": 3.23, "Cl114": -0.43, "H115": 0.39, "sum over the atoms from the gas": -0.03}, "gap_eV": {"r²SCAN+rVV10": 4.49, "HSE06-D3(BJ)": 5.26}, "dipole_e_Å": -0.51}, {"state": "the saddle", "is": "a saddle", "energy_eV": 0.43, "lengths_Å": {"Si84–Cl114": 3.06, "N77–H115": 1.42, "Cl114–H115": 1.55, "Si84–N77": 1.76}, "angles_deg": {"H115–Cl114–Si84": 42, "N77–Si84–Cl114": 69, "Cl114–H115–N77": 160, "Si84–N77–H115": 86}, "imaginary_wavenumber_per_cm": 912, "stiff_vibrations_per_cm": [1321], "bonded_neighbours_Å": {"N77": "Si84 1.76, Si64 1.79, Si72 1.87", "Si84": "F113 1.58, O74 1.60, O78 1.61, N77 1.76", "Cl114": "H115 1.55", "H115": "Cl114 1.55"}, "bader_charges_e": {"N77": -2.18, "Si84": 3.23, "Cl114": -0.58, "H115": 0.42, "sum over the atoms from the gas": -0.16}, "gap_eV": {"r²SCAN+rVV10": 4.49, "HSE06-D3(BJ)": 5.27}, "dipole_e_Å": -0.52}, {"state": "intermediate 1", "is": "a minimum", "energy_eV": -0.37, "lengths_Å": {"Si84–Cl114": 3.53, "N77–H115": 1.05, "Cl114–H115": 3.22, "Si84–N77": 1.79}}, {"state": "the path's end", "is": "no minimum, but the point to which the atoms were dragged", "energy_eV": -0.13, "lengths_Å": {"Si84–Cl114": 2.6, "N77–H115": 1.04, "Cl114–H115": 2.61, "Si84–N77": 1.82}}]}, "structures": {"about": "Positions in Å of the reacting groups and the atoms that hold them, with the vacuum along +z. The minima and saddles are r²SCAN+rVV10's. The slab is periodic in its plane, so two bonded atoms may be printed a cell apart.", "the path's start": "Si64 3.66 3.38 13.59; Si72 3.24 1.13 14.41; O74 6.60 1.06 14.68; N77 4.34 2.45 14.90; O78 6.78 3.75 14.94; Si84 5.99 2.40 15.35; F113 6.12 2.26 16.92; Cl114 5.24 5.83 17.66; H115 4.21 5.07 17.34", "the saddle": "Si64 3.70 3.38 13.69; Si72 3.27 1.11 14.51; O74 6.67 0.96 14.58; N77 4.46 2.46 15.03; O78 6.95 3.62 14.78; Si84 6.19 2.30 15.30; F113 6.50 2.06 16.82; Cl114 5.02 4.59 16.97; H115 4.50 3.44 16.06"}, "run_times": ["r²SCAN+rVV10 relaxation in VASP, with the learned potential PET-MAD choosing the steps (113 atoms): 473 s on 16 vCPUs (AMD EPYC).", "r²SCAN+rVV10 single point in VASP, after a rough start in RPBE, 17 runs (113 to 115 atoms): 194 to 973 s each on 32 vCPUs (AMD EPYC, Intel Xeon).", "search for the lowest product with the learned potential PET-MAD and D3(BJ), 2 runs (115 atoms): 351 to 360 s each on 16 vCPUs (AMD EPYC, Intel Xeon).", "search for the step's paths with the learned potential PET-MAD and D3(BJ) (115 atoms): 13,302 s on 16 vCPUs (AMD EPYC).", "starts for a second search with the learned potential PET-MAD and D3(BJ) (115 atoms): 494 s on 8 vCPUs (AMD EPYC).", "searches for saddles and their ends with a learned potential, and not DFT (115 atoms): 42 s on one shared H100.", "single points on a second search's paths with the learned potential PET-MAD and D3(BJ) (115 atoms): 42 s on 4 vCPUs (Intel Xeon).", "r²SCAN+rVV10 relaxation in VASP, with the learned potential PET-MAD choosing the steps, 15 runs (113 to 115 atoms): 201 to 939 s each on 32 vCPUs (AMD EPYC, Intel Xeon).", "r²SCAN+rVV10 relaxation of a molecule in VASP, with the learned potential PET-MAD choosing the steps (2 atoms): 57 s on 8 vCPUs (AMD EPYC).", "r²SCAN+rVV10 single point of a molecule in VASP, after a rough start in RPBE (2 atoms): 91 s on 8 vCPUs (AMD EPYC).", "r²SCAN+rVV10 search for saddles and their ends in VASP, with the learned potential PET-MAD choosing the steps (115 atoms): 9,047 s on 32 vCPUs (AMD EPYC).", "first guesses at the step's saddles with the learned potential PET-MAD and D3(BJ) (115 atoms): 414 s on 16 vCPUs (AMD EPYC).", "relaxations with a learned potential, and not DFT (115 atoms): 38 s on one shared H100.", "checks of the proposed structures with the learned potential PET-MAD and D3(BJ) (115 atoms): 33 s on 8 vCPUs (AMD EPYC).", "rev-vdW-DF2 single point in VASP, after a rough start in RPBE, 5 runs (113 to 115 atoms): 148 to 210 s each on 16 vCPUs (AMD EPYC).", "RPBE single point in VASP, after a rough start in RPBE, 5 runs (113 to 115 atoms): 100 to 143 s each on 16 vCPUs (AMD EPYC).", "HSE06-D3(BJ) single point in VASP, after a rough start in RPBE, 5 runs (113 to 115 atoms): 264 to 383 s each on 32 vCPUs (AMD EPYC, Intel Xeon).", "rev-vdW-DF2 single point of a molecule in VASP, after a rough start in RPBE (2 atoms): 48 s on 8 vCPUs (AMD EPYC).", "RPBE single point of a molecule in VASP, after a rough start in RPBE (2 atoms): 26 s on 8 vCPUs (AMD EPYC).", "HSE06-D3(BJ) single point of a molecule in VASP, after a rough start in RPBE (2 atoms): 37 s on 8 vCPUs (AMD EPYC).", "r²SCAN+rVV10 force constants by finite differences in VASP (2 atoms): 359 s on 8 vCPUs (AMD EPYC).", "r²SCAN+rVV10 force constants by finite differences in VASP, 4 runs (113 to 115 atoms): 2,804 to 3,970 s each on 32 vCPUs (AMD EPYC, Intel Xeon).", "search for adsorbed complexes with the learned potential PET-MAD and D3(BJ), 2 runs (115 atoms): 679 to 861 s each on 16 vCPUs (AMD EPYC)."]}